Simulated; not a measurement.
{"formula": "CsMnIn2Br5", "space_group": "I4/mcm", "property": "magnetic ordering temperature, exchange couplings and magnons", "method": {"name": "r²SCAN+U+rVV10 (U = 1.7 eV on Mn) fit to collinear orders' energies, with a classical Monte Carlo", "program": "The DFT code and UppASD 6.0.2", "known_error": "On oxides and fluorides with a U it was mostly too low, and came within a quarter of the measured ordering temperature for 7 of 9 in our first test but only 1 of 11 in a second, where it gave 0.1 to 2 times the measured one, and it was far too high for a ferromagnetic iodide."}, "notes": ["The couplings are from the energies of collinear orders, with the relaxed crystal held. 10 runs were made, in cells of up to 36 atoms. The k-meshes have 8 to 16 points.", "The magnons are from linear spin-wave theory without anisotropy.", "The Curie–Weiss temperature is much rougher than an ordering temperature, and can have the wrong sign where couplings compete.", "A coupling's neighbours are the number of such pairs that an atom of its first site has, on average.", "With the same couplings, quantum spins S would have mean-field and Curie–Weiss temperatures (S + 1)/S times as large as these classical ones.", "With a U the couplings and magnons may still be too strong. Classical spins order too low, which can hide that in the temperature.", "The remaining notes are on the crystal's structure and ground state.", "In our tests on five chlorides and bromides, the gap in r²SCAN with a U was up to 1.5 eV too narrow.", "r²SCAN+U+rVV10 can choose the wrong magnetic order, or give one to a crystal that really has none."], "caution": "Some of these results are doubtful; see the notes after them.", "structure": {"cell": {"a": 8.752, "c": 15.498}, "sites": [["Cs", "4a", 0, 0, 0.25], ["Mn", "4b", 0, 0.5, 0.25], ["In", "8h", 0.1576, 0.6576, 0], ["Br", "4c", 0, 0, 0], ["Br", "16l", 0.1568, 0.6568, 0.3524]], "relaxed_in": "r²SCAN+U+rVV10 (U = 1.7 eV on Mn)", "starting_structure": "a calculated one from the Alexandria database"}, "values": {"neel_temperature_K": 4.0, "mean_field_temperature_K": 5.6, "curie_weiss_temperature_K": -5.6, "model_keeps_the_order": true, "magnon_bandwidth_meV": 0.57, "fastest_magnon_speed_km_per_s": 0.39, "slowest_magnon_speed_km_per_s": 0.31, "mean_spins_with_what_they_induce_μB": {"Mn": 5.0}, "chief_couplings": [{"pair": "Mn–Mn", "distance_Å": 6.19, "neighbours": 4, "spins": "opposed", "J_meV": -0.24}, {"pair": "Mn–Mn", "distance_Å": 7.75, "neighbours": 2, "spins": "opposed", "J_meV": -0.24}]}, "ground_state": {"method": "r²SCAN+U+rVV10", "program": "dft", "energy_above_hull_meV_per_atom": 42, "magnetic_order": "antiferromagnetic"}, "notes_on_the_results": {"notes": ["They are fitted to E = −Σ J e·e over pairs of unit vectors, so a positive J favours parallel spins. There are 3 couplings, out to 8.8 Å, which take in those of longer bonds. Of the couplings, 1 is too small to tell from none, and taken as none. The fit misses the energies by 0.08 meV per spin, where those energies span 1.5 meV per spin. So large a misfit could hide weak couplings that matter, so the results are rough.", "All of one atom's couplings add up to: Mn +1.44 meV. In such a sum each counts as positive where it favours this order. In the model, parallel spins lie 1.4 meV per spin above this order, with the structure held.", "In the model this order is stable against every small turn, so no spiral, canting or other order lies lower."]}, "run_times": {"this_property": ["r²SCAN+U+rVV10 single point, 2 runs (18 atoms, 16 k-points, spin-polarised): 24 to 42 s each on 4 vCPUs (Intel Xeon).", "r²SCAN+U+rVV10 single point, 8 runs (36 atoms, spin-polarised): from 13 s (8 k-points) to 22 s (15 k-points) on 16 vCPUs (Intel Xeon), summing to 2.3 min.", "UppASD, classical Heisenberg Monte Carlo temperature scan with the model's ground state and spin waves (2 spins and 6 couplings per cell, supercells of some thousands of spins): 17 s on 16 vCPUs (Intel Xeon).", "Together these used 45 vCPU-minutes."]}}